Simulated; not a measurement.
{"formula": "NiTi4O4(PO4)4", "space_group": "P2_1/c", "property": "effective masses", "method": {"name": "r²SCAN+U without spin–orbit coupling or phonons, as the bare bands' conductivity masses, averaged over each edge's carriers at 300 K", "program": "The DFT code and BoltzTraP2 26.3.1"}, "notes": ["A carrier's mass is the harmonic mean over directions.", "The distance to the next band is the least at one k-point, among the states within 0.1 eV of the edge.", "A density-of-states mass is that of one band with both spins which would hold as many carriers.", "The moments are held in their order, which a real crystal may have lost at 300 K. Another order, even of nearly the same energy, can halve or double a heavy mass.", "Values are capped at 50 mₑ. A heavier mass is only rough, and the interpolation's noise can make it far too light.", "The calculated cell is nearly 2 copies of a smaller one. That folds the bands, so the next band can be the same one, brought from another wavevector.", "These masses can depend strongly on the U, and with the same U two codes differed by a quarter in one of our tests. Real carriers in such a crystal may hop as small polarons, which are left out.", "The remaining notes are on the crystal's structure and ground state.", "In our tests on oxides, the gap in r²SCAN with a U missed measured ones by 0.5 eV on average, and was about as often too wide as too narrow.", "r²SCAN+U can choose the wrong magnetic order, or give one to a crystal that really has none."], "caution": "Some of these results are doubtful; see the notes after them.", "values": {"electron_mass_mₑ": 21, "electron_masses_by_direction_mₑ": {"along a": 12, "along b": 24, "normal to the ab plane": "over 50"}, "electron_density_of_states_mass_mₑ": 9.0, "effective_density_of_conduction_states_at_300_K_per_cm3": 6.8e+20, "distance_to_the_next_conduction_band_of_its_spin_eV": 0.0, "distance_to_the_conduction_bottom_of_the_other_spin_eV": 2.35, "hole_mass_mₑ": 3.6, "hole_masses_by_direction_mₑ": {"along b": 2.5, "at 11° from c": 3.0, "at 11° from the normal to the bc plane": 12}, "hole_density_of_states_mass_mₑ": 2.2, "effective_density_of_valence_states_at_300_K_per_cm3": 8.1e+19, "distance_to_the_next_valence_band_of_its_spin_eV": 0.0, "distance_to_the_valence_top_of_the_other_spin_eV": 0.11}, "structure": {"cell": {"a": 7.474, "b": 7.312, "c": 14.719, "beta": 120.1}, "sites": [["Ni", "2a", 0, 0, 0], ["Ti", "4e", 0.2633, 0.2411, 0.3772], ["Ti", "4e", 0.2856, 0.7179, 0.1325], ["P", "4e", 0.0005, 0.128, 0.6274], ["P", "4e", 0.4908, 0.1166, 0.1209], ["O", "4e", 0.007, 0.1633, 0.8944], ["O", "4e", 0.086, 0.246, 0.7257], ["O", "4e", 0.0927, 0.7457, 0.4698], ["O", "4e", 0.1667, 0.4999, 0.88], ["O", "4e", 0.1747, 0.016, 0.6268], ["O", "4e", 0.3153, -0.0061, 0.116], ["O", "4e", 0.3405, 0.4981, 0.3781], ["O", "4e", 0.394, 0.2525, 0.5281], ["O", "4e", 0.4145, 0.7346, 0.2793], ["O", "4e", 0.505, 0.6632, 0.1228]], "relaxed_in": "r²SCAN+U (U = 2.4 eV on Ni and 1.4 eV on Ti)", "starting_structure": "a calculated one from the Alexandria database"}, "ground_state": {"method": "r²SCAN+U", "program": "dft", "energy_above_hull_meV_per_atom": 68, "magnetic_order": "ferromagnetic", "kind_of_order_is_decided_in_this_method": false}, "notes_on_the_results": {"notes": ["Electrons: 11.6 mₑ along a, 23.8 along b and 74 normal to the ab plane, with a harmonic mean of 21.2. Their density-of-states mass, that of one band with both spins which would hold as many carriers as all their valleys do, is 9.03 mₑ. Two bands of one spin meet at the edge, to within 5 meV. The other spin's edge lies about 2.35 eV higher.", "The gap of these bands, 1.09 eV, is well under HSE06's, 2.48, but HSE06 can overstate the gaps of such compounds, so either may be the nearer.", "The remaining notes are on the crystal's structure and ground state.", "The magnetic order is undecided, since the lowest states are too close to rank with confidence. The spins lie 7.3 Å or more apart and hardly couple, so they would be paramagnetic at all but the lowest temperatures."], "on_the_method": {"known_error": "We have no test on magnets or on bands as narrow as its electrons' and holes', whose masses depend strongly on the functional and the U, and whose real carriers often hop as small polarons."}}, "run_times": {"this_property": ["r²SCAN+U single point with band energies, 8 runs (58 atoms, 60 k-points, spin-polarised): from 70 s (bands at 28 k-points) to 7.2 min (bands at 160 k-points) on 16 vCPUs, summing to 34 min.", "BoltzTraP2, band interpolation and Boltzmann transport (58 atoms, 20 bands, 436 irreducible k-points): 7 s on 4 vCPUs (AMD EPYC).", "Together these used 9.0 vCPU-hours."]}}